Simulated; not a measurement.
{"formula": "Sr2Ag2TeSF2", "space_group": "P4mm", "property": "band gap under pressure", "method": {"name": "r²SCAN, from cells of slightly less and more volume with the shape and atoms relaxed, at 0 K", "program": "dft", "known_error": "In our tests of r²SCAN on nine mostly stiff crystals without moments, the gap's dE/d ln V was on average 1.0 eV from the measured one and its dE/dP 7 meV per GPa, though a soft crystal's error per GPa can be many times that."}, "notes": ["The slopes leave out spin–orbit coupling, which can change them.", "The remaining notes are on the crystal's structure and ground state.", "r²SCAN puts Cu's and Ag's filled d levels too high, so such a compound's gap is typically 0.6 to 1.1 eV too narrow, and can close.", "With spin–orbit coupling a gap in r²SCAN is usually too narrow, so it needn't be nearer the real one than the gap without."], "structure": {"cell": {"a": 4.198, "c": 9.432}, "sites": [["Ag", "2c", 0.5, 0, 0], ["Sr", "1a", 0, 0, 0.32], ["Sr", "1b", 0.5, 0.5, 0.6077], ["Te", "1a", 0, 0, 0.7892], ["S", "1b", 0.5, 0.5, 0.181], ["F", "2c", 0.5, 0, 0.4672]], "relaxed_in": "r²SCAN", "starting_structure": "a calculated one from the Open Quantum Materials Database"}, "values": {"gap_slope_with_pressure_meV_per_GPa": 50.9, "gap_slope_with_log_volume_eV": -2.91, "least_direct_gap_slope_with_log_volume_eV": -2.91, "hydrostatic_bulk_modulus_GPa": 57.2}, "ground_state": {"method": "r²SCAN", "program": "dft", "energy_above_hull_meV_per_atom": 44, "band_gap_eV": 1.45, "band_gap_with_spin_orbit_eV": 1.29, "magnetic_order": "none"}, "notes_on_the_results": {"notes": ["With 2% less and more volume (steps of 0.02 in ln V), and the shape and atoms relaxed, the pressure changes by +1.20 and −1.09 GPa, which is a bulk modulus of 57.2 GPa. Each 1% of volume changes a by 0.26% and c by 0.48%.", "The r²SCAN gap changes by +58 meV when squeezed and by −58 meV when stretched, so dE/d ln V is −2.91 eV and dE/dP is 50.9 meV per GPa.", "The gap stays direct, so the least direct gap has nearly the same slope."]}, "run_times": {"this_property": ["r²SCAN relaxation in a fixed cell, 7 runs (8 atoms, 256 k-points): from 14 s (2 steps) to 38 s (4 steps) on 4 vCPUs, summing to 3.0 min.", "r²SCAN single point with band energies, 3 runs (8 atoms, 64 k-points, bands at 30 k-points): 13 to 15 s each on 4 vCPUs, summing to 43 s.", "Together these used 15 vCPU-minutes."]}}